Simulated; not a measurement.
{"material": "amorphous Sn₄₄Si₂₉Zn₁₅In₁₂ oxide", "nominal_atomic_percent": {"In": 4.3, "O": 64.16, "Si": 10.39, "Sn": 15.77, "Zn": 5.38}, "how_its_cells_were_made": "The learned potential PET-MAD-S 1.6 cooled 6 melts of about 100 atoms (starting temperature 3700 to 3800 K) at 82 to 85 K/ps, with its pressure corrected to DFT's, to 45% of their starting temperature, and then to 300 K in a few ps. VASP, in r²SCAN+rVV10 without spin, then relaxed each glass's atoms and volume at 0 K. Springs kept the hot anions from pairing. So fast a quench leaves more disorder than a real glass has, and the composition may really crystallise or unmix.", "cell": "Number 6 of 6. One cell's values scatter about the glass's.", "atoms_in_the_cell": {"In": 4, "O": 65, "Si": 11, "Sn": 16, "Zn": 5}, "structure": {"method": "A learned potential's quench, last relaxed in r²SCAN+rVV10 by our DFT code.", "cubic_cell_side_angstrom": 10.873, "positions_angstrom": {"In": [[0.08, 3.88, 5.26], [3.29, 4.46, 0.35], [2.81, 2.35, 6.87], [4.6, 9.46, 0.91]], "O": [[6.59, 3.6, 5.44], [6.82, 5.42, 0.09], [8.13, 9.15, 6.76], [8.48, 9.53, 10.15], [8.83, 6.95, 9.84], [3.53, 2.24, 3.32], [4.13, 10.84, 3.75], [0.79, 2.69, 3.62], [5.31, 7.41, 5.49], [2.65, 7.31, 8.03], [4.93, 9.07, 8.35], [3.99, 2.5, 0.27], [3.44, 0.13, 7.43], [10.04, 5.42, 4.41], [1.37, 1.67, 1.36], [4.52, 5.17, 3.88], [6.42, 10.69, 0.74], [6.25, 6.92, 8.34], [9.58, 3.72, 1.49], [2.84, 10.47, 1.38], [10.73, 8.42, 0.28], [1.23, 4.25, 10.64], [9.95, 0.3, 8.14], [5.49, 7.81, 10.79], [6.04, 0.6, 8.06], [7.48, 5.11, 3.52], [4.51, 2.77, 8.14], [0.33, 5.1, 7.32], [6.33, 4.29, 8.1], [9.64, 0.07, 5.32], [1.6, 7.46, 2.51], [9.11, 4.22, 9.37], [1.24, 9.85, 7.18], [6.8, 9.3, 3.74], [10.59, 8.2, 5.57], [6.97, 2.85, 1.4], [2.81, 8.39, 10.51], [4.42, 5.37, 9.6], [8.74, 7.46, 3.61], [6.71, 7.3, 2.04], [9.0, 2.38, 4.16], [8.48, 9.33, 1.81], [0.98, 9.96, 3.13], [10.47, 8.5, 8.59], [1.24, 2.08, 8.24], [8.85, 0.86, 0.78], [2.12, 6.52, 4.98], [4.62, 1.88, 5.72], [7.14, 2.26, 9.7], [2.01, 0.81, 5.38], [2.71, 4.33, 8.23], [1.23, 10.82, 9.82], [5.67, 9.93, 5.96], [10.05, 2.58, 6.53], [4.21, 8.31, 2.67], [2.16, 3.92, 5.64], [7.69, 6.26, 5.78], [4.51, 5.86, 1.31], [4.37, 0.16, 10.01], [2.88, 9.14, 5.31], [10.44, 2.17, 9.93], [4.4, 5.27, 6.79], [7.7, 1.32, 6.23], [6.2, 1.51, 3.6], [2.2, 4.64, 2.18]], "Si": [[8.09, 10.36, 0.62], [5.94, 6.5, 0.88], [7.69, 8.33, 2.79], [8.58, 6.04, 4.39], [0.24, 0.96, 9.0], [4.7, 1.43, 4.15], [2.43, 10.38, 6.27], [9.6, 8.34, 9.96], [9.18, 1.61, 5.61], [4.72, 10.7, 8.43], [4.5, 4.43, 8.22]], "Sn": [[6.41, 8.31, 6.96], [4.23, 7.39, 9.27], [7.6, 5.57, 9.16], [0.29, 3.88, 8.89], [7.36, 3.11, 3.39], [1.9, 0.93, 3.21], [8.68, 2.72, 0.02], [1.19, 8.17, 4.35], [2.25, 5.72, 6.8], [4.82, 9.06, 4.37], [5.84, 5.45, 5.29], [5.78, 1.7, 0.1], [0.62, 3.48, 1.71], [10.08, 9.61, 6.88], [1.45, 9.0, 1.24], [6.25, 2.35, 7.08]], "Zn": [[3.4, 6.48, 2.86], [7.51, 10.42, 5.26], [2.59, 1.01, 10.82], [2.98, 4.01, 3.89], [1.52, 8.87, 8.94]]}}, "density": {"method": "The volume that VASP's r²SCAN+rVV10 gave after the learned potential's quench.", "known_error": "It was 4% from the measured density (root mean square) in 45 oxide glasses and dense films.", "g_per_cm3": 5.21}, "thermal_conductivity": {"method": "Calculated by the harmonic theory of Allen and Feldman, in r²SCAN+rVV10 without spin, by our plane-wave PAW DFT code. That relaxed the cell's atoms again at its volume, to 0.003 eV/Å, and found its force constants by perturbation theory, at 500 eV and Γ. They were interpolated to 4×4×4 wavevectors, with the long-ranged forces of the Born charges. A mode's diffusivity sums its couplings to the others by the heat flux, and we gave that sum's delta function a Gaussian's standard deviation of 1.2 meV, which is four spacings of the lower half of the modes. The modes have Bose–Einstein statistics, and the structure is frozen at every temperature. Anharmonicity, the long free paths of sound waves, any electrons' heat and a film's interfaces are left out.", "known_error": "It usually reads low, and it failed its check on films. For about 55 bulk oxide glasses at room temperature, it gave a median 0.8 of the measured value, and 0.65 to 1.1 for eight in ten. About a quarter of those were measured as diffusivities, which we multiplied by our own heat capacities. For 19 oxide and nitride films the median was 0.8 too, but that range was 0.5 to 1.6, and it predicted the changes between one laboratory's films no better than assuming none. In–Zn and In–Ga–Zn oxides read 0.45 to 0.75, and no oxide of Hf or Zr could be checked. Other temperatures are nearly unchecked, and the cold values can be much lower still, as Si₃N₄'s was at 100 K.", "at_300_k_w_per_m_k": 0.677, "along_x_y_and_z_at_300_k_w_per_m_k": [0.658, 0.718, 0.654], "by_temperature_w_per_m_k": {"100 K": 0.39, "150 K": 0.51, "200 K": 0.587, "250 K": 0.64, "300 K": 0.677, "400 K": 0.722, "500 K": 0.748, "600 K": 0.764}}, "dielectric_response": {"method": "Perturbation theory in r²SCAN+rVV10 by our DFT code, on a shifted 2×2×2 mesh, with the ions' part from the harmonic modes at Γ. One soft mode can dominate that part in a cell.", "known_error": "These weren't themselves checked against measurements. In 356 oxide cells both constants were a median 2% above those of a method in VASP, whose static constant erred by about 25% against measured oxides. That one was 1.6 to 1.8 times too high for five of nine films with much La or Zr, and only 0.4 to 0.6 of the four highest measured constants, those of Nb₂O₅, SrTa₂O₆, LaLuO₃ and a bismuth borate.", "electronic_dielectric_constant": 3.58, "static_dielectric_constant": 12.2, "mean_born_charges_e": {"In": 3.28, "O": -1.92, "Si": 3.36, "Sn": 3.99, "Zn": 2.21}}, "run_times": ["r²SCAN+rVV10 relaxation, perturbation theory with a field and Allen–Feldman sums in our DFT code (101 atoms): 669 s on 16 vCPUs (AMD EPYC)."]}